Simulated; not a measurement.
{"formula": "Hf3TiRu2", "space_group": "P4/mmm", "property": "magnetic moments under pressure", "method": {"name": "r²SCAN, from cells of slightly less and more volume with the shape and atoms relaxed, at 0 K", "program": "dft", "known_error": "In our tests of r²SCAN on three strongly magnetic metals, the net moment's fall with pressure was within 12% of the measured one in two of them, but three times too small in YFe₂, and in 29 crystals whose d ln m/d ln V was 1 or more, another meta-GGA found no magnetic order in half, and typically differed by a factor of two in the rest."}, "notes": ["The values leave out spin–orbit coupling.", "The remaining notes are on the crystal's structure and ground state.", "r²SCAN can give a metal moments that are too large, or that the real one lacks, and can choose the wrong order."], "structure": {"cell": {"a": 3.247, "c": 10.168}, "sites": [["Hf", "1a", 0, 0, 0], ["Hf", "2g", 0, 0, 0.3164], ["Ti", "1d", 0.5, 0.5, 0.5], ["Ru", "2h", 0.5, 0.5, 0.1584]], "relaxed_in": "r²SCAN", "starting_structure": "a calculated one from the Alexandria database"}, "values": {"log_moment_slope_with_log_volume": 0.41, "hydrostatic_bulk_modulus_GPa": 152}, "ground_state": {"method": "r²SCAN", "program": "dft", "energy_above_hull_meV_per_atom": 31, "magnetic_order": "antiferromagnetic"}, "notes_on_the_results": {"notes": ["With 2% less and more volume (steps of 0.02 in ln V), and the shape and atoms relaxed, in the same magnetic order, the pressure changes by +3.17 and −2.93 GPa, which is a bulk modulus of 152 GPa. Each 1% of volume changes a by 0.26% and c by 0.49%.", "The integral of the spin density's size, which is 0.33 μB per atom, changes by −0.61% when squeezed and by +1.01% when stretched, so d ln m/d ln V is 0.41."]}, "run_times": {"this_property": ["r²SCAN relaxation in a fixed cell, 5 runs (12 atoms, 512 k-points, spin-polarised): from 30 s (1 step) to 62 s (4 steps) on 16 vCPUs (AMD EPYC), summing to 3.7 min."]}}